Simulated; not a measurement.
{"material": "Ta₂B on 6H-SiC(0001)", "family": "contacts to silicon carbide", "design": {"semiconductor": "6H-SiC", "face": "(0001)", "contact": "Ta2B"}, "name": "Ta₂B on 6H-SiC(0001)", "semiconductor": "6H-SiC", "semiconductor_face": "(0001)", "contact": "Ta2B", "contact_structure": "relaxed from COD 1511330", "contact_space_group": "I4/mcm", "spin": "none, so any magnetic order is left out", "terminating_element": null, "segregated_element": null, "method": "Periodic cells of alternating semiconductor and contact, each with two interfaces and its own orientation of the contact, which takes the strain. The learned potential PET-MAD chose each cell's endings and arrangement. Our DFT code then relaxed all but the semiconductor's middle in r²SCAN (PAW, 480 eV). A barrier joins r²SCAN's Fermi level to the bulk's HSE06 band edges through the electrostatic potential in that middle, with spin–orbit coupling in the valence edge. It is the named face's, and the interface energy is the mean of that face's and the opposite one's. The interface energy is against the bulk semiconductor and the strained contact, whose strain energy is the learned potential's, at the chemical potentials given, which are in the middle of any range that is left free, and against the pure element for any added atoms. That with no reservoir has each cell at the potentials that favour it least, of those that the two crystals allow. A relaxation has settled once its forces are under 0.12 eV/Å and the next step promises under 0.03 eV, or once they are under 0.35 eV/Å and two steps have gained under 0.03 eV.", "check_against_measurements": {"summary": "This method failed its comparison with measurements on such contacts. Against 8 published barriers of cleanly laid or reacted contacts on bare 6H-SiC, it was 0.39 eV off (root mean square), and 0.18 eV too high on average. Seven more, on oxygen-covered 3C-SiC, were 0.71 eV too low. Over all 15, the difference between two contacts was 0.51 eV off, which is worse than the 0.41 eV of predicting none, and had the right sign in only 12 of 23 pairs that differ by 0.2 eV or more. Most compounds, and interface energies, are unchecked. The calculated gaps are 0.11 to 0.14 eV under the measured ones in Hara's thesis (Kyoto University). So these values are this method's, and aren't known to be a real contact's.", "properties": {}}, "notes": ["with one cell, the barrier is that of the arrangement found, and another search could give a different one", "on this polar face the barrier is rough, as the potential's slope in the semiconductor's middle is followed in a straight line to the face", "every interface is clean and at 0 K; the search lets the outer 3 to 4 Å of each crystal mix, which for a reactive metal can take up most or all of the contact, as that may be only 11 Å thick", "the search is short and can miss the lowest arrangement, and the barriers have no image lowering or band bending", "the k-mesh is shifted to leave out the zone's centre, so states at a band's very edge aren't sampled; a negative barrier means that the Fermi level lies in the band, and its size is rough", "VASP supplied the band edges' small steps from the k-mesh to the true extrema, and the spin–orbit shift", "the search could add or remove outer atoms, so the element that meets the contact needn't be the one that usually ends this face"], "electron_barrier_eV": 0.61, "hole_barrier_eV": 2.3, "hse06_band_gap_eV": 2.91, "interface_energy_J_per_m2": 2.55, "interface_energy_with_no_reservoir_J_per_m2": 3.08, "values_are": "means over the cells", "cells_without_a_result": 0, "barrier_standard_error_eV": 0.27, "barrier_standard_error_is": "from the 0.27 eV by which such a contact's cells usually scatter", "chemical_potentials_against_the_elements_eV": {"Si": -0.36, "C": -0.36, "Ta": -0.44, "B": -0.88}, "cells": [{"contact_face": "(110)", "contact_strains_percent": [-0.5, -3.4], "area_angstrom2": 57.4, "formula": "C63B19Si70Ta41", "electron_barrier_eV": 0.61, "hole_barrier_eV": 2.3, "interface_energy_J_per_m2": 2.55, "rough_electron_barrier_at_the_opposite_face_eV": 1.2, "k_mesh": [4, 4, 1], "largest_force_eV_per_angstrom": 0.077, "relaxation_settled": true, "thickest_mixed_layer_angstrom": 0.0, "contact_atoms": 60, "contact_atoms_over_3.6_angstrom_from_the_semiconductors": 42, "structure_from_the_learned_potential": {"lattice_angstrom": [[-1.538, 7.993, 0.0], [-6.153, -5.329, 0.0], [1.045, 2.691, 38.809]], "species": ["Ta", "Ta", "Ta", "B", "B", "B", "B", "B", "B", "Ta", "Ta", "Ta", "Ta", "Ta", "Ta", "Ta", "Ta", "Ta", "Si", "Si", "Si", "Si", "Si", "Si", "Si", "C", "C", "C", "C", "C", "C", "C", "Si", "Si", "Si", "Si", "Si", "Si", "Si", "C", "C", "C", "C", "C", "C", "C", "Si", "Si", "Si", "Si", "Si", "Si", "Si", "C", "C", "C", "C", "C", "C", "C", "Si", "Si", "Si", "Si", "Si", "Si", "Si", "C", "C", "C", "C", "C", "C", "C", "Si", "Si", "Si", "Si", "Si", "Si", "Si", "C", "C", "C", "C", "C", "C", "C", "Si", "Si", "Si", "Si", "Si", "Si", "Si", "C", "C", "C", "C", "C", "C", "C", "Si", "Si", "Si", "Si", "Si", "Si", "Si", "C", "C", "C", "C", "C", "C", "C", "Si", "Si", "Si", "Si", "Si", "Si", "Si", "C", "C", "C", "C", "C", "C", "C", "Si", "Si", "Si", "Si", "Si", "Si", "Si", "C", "C", "C", "C", "C", "C", "C", "Si", "Si", "Si", "Si", "Si", "Si", "Si", "Ta", "Ta", "Ta", "Ta", "Ta", "B", "Ta", "Ta", "Ta", "B", "B", "B", "B", "B", "B", "Ta", "Ta", "Ta", "Ta", "Ta", "Ta", "Ta", "Ta", "Ta", "Ta", "Ta", "Ta", "B", "B", "B", "B", "B", "B", "Ta", "Ta", "Ta", "Ta", "Ta", "Ta", "Ta", "Ta", "Ta"], "cartesian_positions_angstrom": [[-1.518, 7.113, -16.829], [-3.024, 2.714, -16.82], [-4.577, -1.747, -16.817], [-5.525, -3.89, -16.163], [-2.204, -1.503, -16.158], [-4.005, 0.642, -16.149], [-5.26, 2.063, -16.141], [-0.595, 2.886, -16.138], [-2.479, 5.04, -16.122], [-1.594, 0.834, -15.384], [-6.179, -0.027, -15.371], [-4.681, 4.38, -15.378], [-3.714, -0.76, -14.209], [-6.764, 2.486, -14.207], [-1.876, 3.558, -14.192], [-4.038, 1.966, -14.103], [-5.498, -2.829, -14.085], [-2.794, 6.156, -14.06], [-1.493, 0.911, -12.692], [-5.754, 3.601, -12.206], [-3.346, 3.881, -12.201], [-3.24, -2.171, -12.198], [-4.954, 0.692, -12.173], [-6.168, -1.393, -12.167], [-1.198, 6.022, -12.163], [-1.535, 0.89, -10.627], [-6.113, 3.525, -10.349], [-3.078, 3.6, -10.348], [-3.121, -1.802, -10.344], [-4.625, 0.88, -10.338], [-6.157, -1.763, -10.333], [-1.523, 6.212, -10.331], [-3.063, 1.784, -9.859], [-1.552, -0.882, -9.857], [-6.152, -3.568, -9.854], [-4.622, -0.891, -9.704], [-1.54, 4.445, -9.703], [-6.148, 1.772, -9.701], [-4.617, 4.439, -9.667], [-3.062, 1.771, -7.931], [-1.543, -0.874, -7.93], [-6.165, -3.564, -7.928], [-4.619, -0.891, -7.838], [-6.149, 1.775, -7.837], [-1.541, 4.444, -7.838], [-4.617, 4.439, -7.82], [-3.07, 0.004, -7.253], [-1.539, 2.654, -7.253], [-0.009, 0.003, -7.252], [-3.078, 5.346, -7.231], [-4.632, -2.674, -7.23], [-4.599, 2.654, -7.23], [-6.155, -0.001, -7.208], [-4.625, -2.67, -5.342], [-6.155, -0.0, -5.329], [-3.075, 0.002, -5.354], [-4.607, 2.658, -5.342], [-0.004, 0.001, -5.354], [-1.54, 2.66, -5.354], [-3.078, 5.339, -5.342], [-6.159, -3.555, -4.717], [-1.541, 4.439, -4.718], [-4.614, -0.89, -4.718], [-6.154, 1.778, -4.718], [-1.539, -0.883, -4.717], [-3.073, 1.773, -4.717], [-4.616, 4.441, -4.721], [-6.153, -3.553, -2.831], [-1.538, 4.441, -2.831], [-4.615, -0.888, -2.831], [-6.153, 1.776, -2.831], [-1.538, -0.888, -2.831], [-3.077, 1.776, -2.831], [-4.615, 4.441, -2.831], [-1.538, 0.888, -2.204], [-3.077, 3.553, -2.204], [-6.153, -1.776, -2.204], [-1.538, 6.217, -2.204], [-3.077, -1.776, -2.204], [-4.615, 0.888, -2.204], [-6.153, 3.553, -2.204], [-1.538, 0.888, -0.317], [-3.077, 3.553, -0.317], [-6.153, -1.776, -0.317], [-1.538, 6.217, -0.317], [-3.077, -1.776, -0.317], [-4.615, 0.888, -0.317], [-6.153, 3.553, -0.317], [-4.615, -2.664, 0.314], [-6.153, 0.0, 0.314], [-3.077, 0.0, 0.314], [-4.615, 2.664, 0.314], [0.0, 0.0, 0.314], [-1.538, 2.664, 0.314], [-3.077, 5.329, 0.314], [-4.615, -2.664, 2.206], [-6.153, 0.0, 2.206], [-3.077, 0.0, 2.206], [-4.615, 2.664, 2.206], [0.0, 0.0, 2.206], [-1.538, 2.664, 2.206], [-3.077, 5.329, 2.206], [-1.538, 0.888, 2.831], [-3.077, 3.553, 2.831], [-6.153, -1.776, 2.831], [-1.538, 6.217, 2.831], [-3.077, -1.776, 2.831], [-4.615, 0.888, 2.831], [-6.153, 3.553, 2.831], [-1.551, 0.893, 4.718], [-3.068, 3.563, 4.718], [-6.15, -1.788, 4.718], [-1.527, 6.216, 4.733], [-3.076, -1.775, 4.725], [-4.62, 0.9, 4.733], [-6.161, 3.544, 4.733], [-6.169, -3.567, 5.348], [-1.517, 4.434, 5.348], [-4.625, -0.882, 5.33], [-6.154, 1.777, 5.384], [-1.529, -0.882, 5.331], [-3.082, 1.799, 5.348], [-4.615, 4.43, 5.331], [-1.525, -0.876, 7.213], [-4.613, 4.425, 7.212], [-4.631, -0.88, 7.211], [-3.087, 1.817, 7.249], [-6.182, -3.578, 7.251], [-1.501, 4.431, 7.25], [-6.153, 1.778, 7.337], [-3.082, 0.022, 7.767], [-3.059, 5.324, 7.768], [-4.629, -2.677, 7.772], [-1.54, 2.666, 7.911], [-6.139, -0.006, 7.94], [-1.552, 7.988, 7.941], [-4.616, 2.683, 7.944], [-3.093, 0.042, 9.595], [-3.04, 5.322, 9.598], [-4.636, -2.696, 9.602], [-1.539, 2.667, 9.853], [-6.122, -0.013, 9.934], [-1.563, 7.972, 9.937], [-4.621, 2.696, 9.936], [-1.689, -0.965, 10.259], [-4.469, -0.978, 10.268], [-4.605, 4.606, 10.282], [-1.61, 4.475, 10.456], [-6.09, -3.505, 10.465], [-3.068, 1.701, 10.468], [-6.151, 1.774, 10.609], [-5.722, -0.691, 12.409], [-0.802, -0.029, 12.405], [-4.283, 3.364, 12.437], [-1.55, 2.663, 12.445], [-3.061, -1.763, 12.524], [-6.172, 1.73, 13.014], [-3.552, 0.932, 13.57], [-1.98, 5.4, 13.572], [-5.077, -3.514, 13.578], [-4.197, 4.718, 14.386], [-2.948, 3.292, 14.386], [-4.518, -1.134, 14.396], [-1.132, 1.181, 14.398], [-5.778, 0.347, 14.47], [-7.515, 2.343, 14.469], [-2.094, -0.921, 15.061], [-6.714, -1.803, 15.058], [-5.138, 2.656, 15.118], [-7.176, 0.894, 16.421], [-4.095, -2.652, 16.382], [-2.557, 1.782, 16.385], [-6.132, -4.418, 16.523], [-4.598, 0.022, 16.533], [-3.063, 4.455, 16.512], [-1.99, -0.832, 17.834], [-6.609, -1.72, 17.834], [-5.071, 2.717, 17.855], [-1.422, 1.516, 18.531], [-6.033, 0.628, 18.55], [-4.498, 5.067, 18.529], [-7.276, 2.063, 18.548], [-4.199, -1.494, 18.528], [-2.664, 2.947, 18.533], [-5.172, -3.58, 19.224], [-3.626, 0.855, 19.228], [-2.094, 5.298, 19.224], [-1.027, 0.004, 20.546], [-5.634, -0.887, 20.543], [-4.102, 3.565, 20.553], [-1.529, 2.684, 20.663], [-6.138, 1.792, 20.686], [-3.061, -1.76, 20.658]]}, "structure_relaxed_in_r2scan": {"lattice_angstrom": [[-1.538, 7.993, 0.0], [-6.153, -5.329, 0.0], [1.048, 2.699, 38.822]], "species": ["Ta", "Ta", "Ta", "B", "B", "B", "B", "B", "B", "Ta", "Ta", "Ta", "Ta", "Ta", "Ta", "Ta", "Ta", "Ta", "Si", "Si", "Si", "Si", "Si", "Si", "Si", "C", "C", "C", "C", "C", "C", "C", "Si", "Si", "Si", "Si", "Si", "Si", "Si", "C", "C", "C", "C", "C", "C", "C", "Si", "Si", "Si", "Si", "Si", "Si", "Si", "C", "C", "C", "C", "C", "C", "C", "Si", "Si", "Si", "Si", "Si", "Si", "Si", "C", "C", "C", "C", "C", "C", "C", "Si", "Si", "Si", "Si", "Si", "Si", "Si", "C", "C", "C", "C", "C", "C", "C", "Si", "Si", "Si", "Si", "Si", "Si", "Si", "C", "C", "C", "C", "C", "C", "C", "Si", "Si", "Si", "Si", "Si", "Si", "Si", "C", "C", "C", "C", "C", "C", "C", "Si", "Si", "Si", "Si", "Si", "Si", "Si", "C", "C", "C", "C", "C", "C", "C", "Si", "Si", "Si", "Si", "Si", "Si", "Si", "C", "C", "C", "C", "C", "C", "C", "Si", "Si", "Si", "Si", "Si", "Si", "Si", "Ta", "Ta", "Ta", "Ta", "Ta", "B", "Ta", "Ta", "Ta", "B", "B", "B", "B", "B", "B", "Ta", "Ta", "Ta", "Ta", "Ta", "Ta", "Ta", "Ta", "Ta", "Ta", "Ta", "Ta", "B", "B", "B", "B", "B", "B", "Ta", "Ta", "Ta", "Ta", "Ta", "Ta", "Ta", "Ta", "Ta"], "cartesian_positions_angstrom": [[-1.524, 7.097, -16.844], [-3.034, 2.686, -16.841], [-4.579, -1.756, -16.843], [-5.511, -3.916, -16.183], [-2.222, -1.488, -16.166], [-3.987, 0.603, -16.179], [-5.286, 2.069, -16.183], [-0.614, 2.905, -16.179], [-2.46, 5.005, -16.142], [-1.583, 0.833, -15.405], [-6.188, -0.032, -15.404], [-4.699, 4.355, -15.433], [-3.688, -0.785, -14.242], [-6.768, 2.513, -14.249], [-1.926, 3.528, -14.244], [-4.079, 1.938, -14.123], [-5.518, -2.792, -14.114], [-2.783, 6.12, -14.054], [-1.514, 0.9, -12.686], [-5.79, 3.655, -12.218], [-3.365, 3.855, -12.209], [-3.197, -2.159, -12.186], [-4.91, 0.63, -12.171], [-6.205, -1.386, -12.167], [-1.151, 6.081, -12.161], [-1.535, 0.89, -10.61], [-6.118, 3.535, -10.349], [-3.085, 3.591, -10.351], [-3.11, -1.801, -10.334], [-4.622, 0.866, -10.33], [-6.166, -1.76, -10.328], [-1.514, 6.219, -10.328], [-3.059, 1.776, -9.854], [-1.547, -0.874, -9.85], [-6.157, -3.568, -9.849], [-4.619, -0.899, -9.701], [-1.548, 4.448, -9.708], [-6.142, 1.778, -9.706], [-4.617, 4.439, -9.67], [-3.064, 1.77, -7.919], [-1.539, -0.87, -7.916], [-6.165, -3.559, -7.916], [-4.621, -0.894, -7.832], [-6.144, 1.778, -7.835], [-1.544, 4.443, -7.836], [-4.613, 4.437, -7.814], [-3.071, 0.003, -7.253], [-1.541, 2.654, -7.253], [-0.005, 0.006, -7.254], [-3.078, 5.348, -7.236], [-4.628, -2.676, -7.234], [-4.598, 2.655, -7.23], [-6.156, 0.001, -7.216], [-4.624, -2.669, -5.34], [-6.155, -0.001, -5.33], [-3.072, -0.0, -5.35], [-4.605, 2.659, -5.336], [-0.001, 0.002, -5.35], [-1.539, 2.661, -5.349], [-3.077, 5.34, -5.341], [-6.158, -3.554, -4.72], [-1.541, 4.44, -4.722], [-4.614, -0.888, -4.722], [-6.153, 1.777, -4.722], [-1.536, -0.883, -4.72], [-3.072, 1.772, -4.72], [-4.615, 4.442, -4.725], [-6.153, -3.553, -2.831], [-1.538, 4.441, -2.831], [-4.615, -0.888, -2.831], [-6.153, 1.776, -2.831], [-1.538, -0.888, -2.831], [-3.077, 1.776, -2.831], [-4.615, 4.441, -2.831], [-1.538, 0.888, -2.204], [-3.077, 3.553, -2.204], [-6.153, -1.776, -2.204], [-1.538, 6.217, -2.204], [-3.077, -1.776, -2.204], [-4.615, 0.888, -2.204], [-6.153, 3.553, -2.204], [-1.538, 0.888, -0.317], [-3.077, 3.553, -0.317], [-6.153, -1.776, -0.317], [-1.538, 6.217, -0.317], [-3.077, -1.776, -0.317], [-4.615, 0.888, -0.317], [-6.153, 3.553, -0.317], [-4.615, -2.664, 0.314], [-6.153, 0.0, 0.314], [-3.077, 0.0, 0.314], [-4.615, 2.664, 0.314], [0.0, 0.0, 0.314], [-1.538, 2.664, 0.314], [-3.077, 5.329, 0.314], [-4.615, -2.664, 2.206], [-6.153, 0.0, 2.206], [-3.077, 0.0, 2.206], [-4.615, 2.664, 2.206], [0.0, 0.0, 2.206], [-1.538, 2.664, 2.206], [-3.077, 5.329, 2.206], [-1.538, 0.888, 2.831], [-3.077, 3.553, 2.831], [-6.153, -1.776, 2.831], [-1.538, 6.217, 2.831], [-3.077, -1.776, 2.831], [-4.615, 0.888, 2.831], [-6.153, 3.553, 2.831], [-1.55, 0.891, 4.714], [-3.068, 3.562, 4.713], [-6.152, -1.787, 4.713], [-1.526, 6.216, 4.73], [-3.077, -1.778, 4.723], [-4.618, 0.896, 4.73], [-6.161, 3.545, 4.73], [-6.171, -3.566, 5.348], [-1.518, 4.434, 5.348], [-4.625, -0.886, 5.333], [-6.15, 1.777, 5.385], [-1.529, -0.884, 5.332], [-3.081, 1.799, 5.348], [-4.614, 4.429, 5.334], [-1.526, -0.88, 7.208], [-4.613, 4.425, 7.21], [-4.629, -0.886, 7.21], [-3.082, 1.814, 7.243], [-6.185, -3.577, 7.244], [-1.502, 4.432, 7.242], [-6.152, 1.776, 7.331], [-3.082, 0.02, 7.776], [-3.057, 5.322, 7.781], [-4.631, -2.683, 7.781], [-1.54, 2.669, 7.92], [-6.138, -0.01, 7.942], [-1.553, 7.986, 7.939], [-4.61, 2.68, 7.944], [-3.084, 0.043, 9.594], [-3.03, 5.316, 9.602], [-4.64, -2.702, 9.602], [-1.538, 2.666, 9.844], [-6.118, -0.016, 9.943], [-1.565, 7.968, 9.928], [-4.613, 2.699, 9.941], [-1.703, -0.982, 10.297], [-4.44, -0.989, 10.294], [-4.603, 4.633, 10.316], [-1.614, 4.471, 10.503], [-6.091, -3.506, 10.483], [-3.058, 1.685, 10.506], [-6.15, 1.78, 10.575], [-5.699, -0.648, 12.436], [-0.726, -0.042, 12.409], [-4.33, 3.322, 12.443], [-1.523, 2.655, 12.433], [-3.058, -1.744, 12.531], [-6.184, 1.686, 13.225], [-3.528, 0.914, 13.612], [-1.995, 5.383, 13.6], [-5.066, -3.484, 13.637], [-4.213, 4.712, 14.384], [-2.939, 3.26, 14.38], [-4.502, -1.159, 14.418], [-1.158, 1.201, 14.398], [-5.782, 0.344, 14.502], [-7.487, 2.316, 14.49], [-2.083, -0.936, 15.073], [-6.713, -1.808, 15.072], [-5.119, 2.652, 15.158], [-7.174, 0.89, 16.459], [-4.082, -2.656, 16.41], [-2.545, 1.778, 16.412], [-6.132, -4.426, 16.532], [-4.603, 0.005, 16.542], [-3.056, 4.444, 16.497], [-2.0, -0.848, 17.841], [-6.617, -1.736, 17.853], [-5.081, 2.699, 17.878], [-1.388, 1.479, 18.538], [-6.0, 0.588, 18.555], [-4.463, 5.03, 18.531], [-7.309, 2.094, 18.55], [-4.225, -1.468, 18.535], [-2.687, 2.978, 18.532], [-5.159, -3.577, 19.225], [-3.608, 0.859, 19.223], [-2.076, 5.305, 19.222], [-1.019, 0.003, 20.556], [-5.631, -0.879, 20.561], [-4.089, 3.559, 20.559], [-1.525, 2.677, 20.656], [-6.145, 1.788, 20.669], [-3.071, -1.77, 20.651]]}}], "notes_on_the_results": {"notes": ["the search could add or remove atoms at the chemical potentials given, as if from a reservoir, and the interface energy includes what that gained; had the two crystals been their only source, with pure elements left over, the same cells would give 3.08 J/m², or less if those elements reacted in turn"]}, "run_times": ["structure search with the learned potential PET-MAD, 2 runs (193 to 250 atoms): 1,002 to 1,382 s each on 16 vCPUs (AMD EPYC).", "r²SCAN relaxation in our DFT code (193 atoms): 250 s on 16 vCPUs (AMD EPYC).", "r²SCAN single point in our DFT code (193 atoms): 1,423 s on 16 vCPUs (Intel Xeon)."]}